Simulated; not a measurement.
{"material": "amorphous SiO₂/largely crystalline HfO₂ with an oxide layer of 50% Ca and 50% Pb", "family": "dipole layers between amorphous silica and largely crystalline hafnia", "design": {"dopant": "Ca", "codopant": "Pb", "share": 50}, "added_cations_1e14_per_cm2": {"Ca": 3.63, "Pb": 3.63}, "method": "Learned potentials made this structure. NEP89 quenched the two films, and PET-MAD relaxed them, and then, with every mass set to 25 u, melted the middle of the stack at 5000 K, held it at 3200 K for 4.5 ps, cooled it to 1400 K in 9 ps and then to 100 K, and relaxed it. r²SCAN at 500 eV (PAW, Γ point, dipole correction) then relaxed it for up to 12 steps, towards 0.12 eV/Å. Atoms tagged 0 stayed where the potentials put them, and those tagged 2 moved as one body. The undoped stacks' and crystalline oxides' values were calculated beforehand in the DFT code, with the same PAW files. A threshold shift is the vacuum step of a blank, which is the same stack with a layer of HfO₂, less this stack's.", "check_against_measurements": "This method missed its check: for six elements, differences between mean shifts were 0.32 V off, where 0.25 was allowed and predicting no change gives 0.44. That supports a large change's direction, and not its size. The other quantities are unchecked. No measured shift was compared for Ca. No measured shift was compared for Pb.", "limits": "There is no silicon channel, gate metal or fixed charge, and the layer was put at the interface by hand. The potentials have no explicit long-range electrostatics. PET-MAD's energies favour large dipoles more than r²SCAN's do, so it probably exaggerates differences between layers. The slab's free faces can set its gap. The melt's height is fixed by an assumed volume for each oxide, which the added thickness mostly repeats.", "note": "This is one small glass. Its step scatters from glass to glass by 0.6 to 1.2 V, depending on the layer, so only the mean of many is a prediction. A state's shares are as the DFT code divides it among the atoms, and another division would give other shares.", "zero_of_the_shifts": "The blank only adds HfO₂ to HfO₂, which should shift nothing, yet its vacuum step lies 0.26 ± 0.05 V from that of the stack with no layer, for an unknown cause. So the zero of these shifts is unsure by about that much, and those from the blank were mostly more negative than the measured ones.", "threshold_shift_of_all_cells_V": {"mean": -0.841, "standard_error": 0.073, "cells": 128, "mean_from_the_stack_with_no_layer": -0.576}, "r2SCAN": {"vacuum_step_hafnia_less_silica_eV": -1.126, "slab_gap_eV": 3.948, "highest_filled_state_shares": {"O": 0.71, "Si": 0.01, "Hf": 0.02, "Pb": 0.24, "Ca": 0.01}, "lowest_empty_state_shares": {"O": 0.42, "Si": 0.0, "Hf": 0.51, "Pb": 0.06, "Ca": 0.0}, "threshold_shift_V": -0.019, "largest_force_left_eV_per_angstrom": 0.107, "dopants": {"Ca": {"effective_coordination_number": 4.74, "oxygen_bond_angstrom": 2.338, "share_of_its_oxygens_on_Si": 0.59, "share_of_its_oxygens_on_Hf": 0.47}, "Pb": {"effective_coordination_number": 3.48, "oxygen_bond_angstrom": 2.387, "share_of_its_oxygens_on_Si": 0.46, "share_of_its_oxygens_on_Hf": 0.54}}, "Si_O_Si_bridges": 44, "oxygens_on_one_Si": 8, "O_O_bonds": 0}, "structure_from_the_learned_potentials": {"cell_angstrom": [10.5, 10.5, 29.0], "elements": "O O O O O O O O O Si O O Si Si O Si Si Si O O O O O O O Si O O O O O Si O O O O O O O O O O Si Si Si O Si O O O Si O O O Si Si O O Si Si Si O Si O Si Si O O Si O Si Si O Hf O O Hf Hf Hf O O Hf Hf O O O O Hf O O O O Hf Hf Hf Hf Hf O O O O Hf Hf O O O Hf O Hf O O O Hf Hf O O Hf O O Hf O Hf O O O Hf Hf O O O O O O Hf O O O O O O O O O O O O Pb Pb O Pb O Ca Ca O Ca O Pb O O Ca", "tags": "0110111011010100010100100010011100100001110011011111110100010000010011112111221212211112112211111122211222221222112122222212122111112212221211111111111111111111", "positions_angstrom": [[2.528, 2.356, 7.859], [3.385, 9.107, 10.161], [9.729, 1.673, 11.406], [9.384, 2.866, 5.586], [3.998, 8.041, 12.502], [1.603, 7.846, 13.79], [8.496, 7.024, 14.633], [5.701, 1.542, 8.244], [4.408, 1.974, 10.553], [2.033, 8.275, 9.911], [9.777, 0.232, 5.856], [9.774, 7.604, 9.975], [1.121, 2.605, 8.633], [7.563, 7.094, 13.29], [4.651, 5.591, 5.316], [5.046, 5.304, 8.471], [5.757, 1.38, 6.632], [9.843, 9.22, 9.815], [10.267, 6.33, 7.672], [8.158, 3.337, 12.738], [6.161, 8.542, 7.974], [0.676, 4.146, 8.476], [7.455, 8.706, 13.004], [8.3, 8.687, 6.304], [2.06, 7.514, 8.457], [2.782, 2.344, 6.24], [4.433, 0.038, 12.233], [6.246, 7.569, 5.531], [6.214, 5.723, 7.439], [9.595, 10.058, 13.751], [0.927, 9.471, 9.987], [8.662, 6.57, 10.485], [2.756, 3.814, 5.553], [6.211, 10.37, 6.157], [7.132, 2.259, 10.421], [10.495, 1.789, 7.792], [9.468, 9.701, 8.31], [2.093, 6.323, 6.147], [4.251, 1.66, 6.018], [8.922, 9.708, 11.031], [1.312, 2.413, 10.175], [7.292, 6.929, 9.783], [6.706, 8.83, 6.477], [8.045, 3.649, 6.173], [4.428, 9.171, 11.404], [4.301, 2.546, 13.168], [3.29, 5.213, 6.135], [1.863, 7.222, 11.177], [2.14, 1.27, 12.139], [4.806, 6.661, 9.348], [3.802, 1.555, 12.043], [5.512, 4.024, 9.34], [7.575, 0.79, 12.563], [0.63, 3.322, 12.755], [1.117, 7.121, 7.186], [8.129, 2.094, 11.712], [1.428, 1.684, 5.592], [7.371, 4.934, 5.344], [9.78, 4.975, 8.438], [0.806, 2.151, 11.679], [6.162, 5.963, 5.834], [6.855, 2.518, 6.196], [9.676, 9.382, 6.74], [8.59, 4.231, 7.613], [10.389, 1.69, 6.16], [5.987, 7.793, 9.395], [3.717, 4.89, 7.665], [0.492, 8.458, 6.494], [8.481, 9.928, 12.601], [9.252, 5.155, 9.965], [5.683, 2.421, 9.646], [2.609, 7.22, 12.671], [3.547, 9.137, 23.684], [3.728, 4.43, 17.896], [10.404, 7.727, 19.465], [6.682, 9.278, 16.288], [1.798, 2.736, 23.253], [1.799, 7.985, 23.251], [6.95, 9.518, 18.409], [7.05, 6.696, 23.62], [7.141, 2.709, 19.242], [3.547, 5.321, 22.153], [5.298, 7.984, 23.252], [1.844, 0.334, 17.898], [2.729, 5.712, 13.203], [8.655, 7.14, 17.406], [7.195, 5.38, 20.101], [0.052, 0.072, 22.152], [5.545, 5.344, 18.024], [3.69, 4.84, 15.972], [0.046, 3.887, 23.677], [5.297, 9.452, 21.864], [1.736, 1.54, 19.557], [5.213, 1.634, 19.438], [5.533, 6.618, 19.569], [0.259, 9.407, 18.375], [6.887, 3.49, 17.305], [7.229, 7.895, 19.613], [0.049, 6.698, 23.62], [3.55, 1.447, 23.626], [1.799, 4.201, 21.862], [8.877, 5.673, 16.086], [3.524, 9.577, 18.042], [8.8, 9.456, 21.86], [1.8, 1.474, 21.672], [8.802, 6.726, 21.665], [8.798, 2.734, 23.246], [0.049, 9.139, 23.677], [8.968, 3.451, 19.765], [7.045, 3.885, 23.673], [5.295, 1.473, 21.666], [7.049, 1.446, 23.617], [8.757, 6.583, 19.336], [1.629, 6.518, 19.511], [5.298, 6.724, 21.668], [8.683, 4.563, 18.046], [5.296, 2.735, 23.247], [8.798, 4.204, 21.858], [8.804, 1.476, 21.664], [0.048, 5.32, 22.151], [1.801, 6.723, 21.668], [7.048, 0.069, 22.151], [0.343, 0.069, 20.053], [3.548, 3.888, 23.679], [8.858, 9.886, 17.968], [7.047, 5.321, 22.151], [3.548, 0.07, 22.157], [2.234, 8.273, 18.829], [5.238, 0.29, 17.894], [7.338, 4.582, 15.661], [3.608, 5.754, 19.9], [3.597, 0.294, 19.963], [1.801, 9.449, 21.86], [8.8, 7.988, 23.248], [6.698, 0.207, 19.988], [3.548, 6.696, 23.623], [0.049, 1.446, 23.623], [5.296, 4.202, 21.857], [5.048, 8.196, 18.425], [7.049, 9.137, 23.677], [0.085, 2.608, 19.239], [7.417, 1.898, 16.297], [10.322, 5.249, 20.053], [3.54, 8.993, 16.138], [5.81, 8.827, 10.629], [10.48, 5.065, 15.117], [1.632, 9.846, 14.811], [9.385, 2.686, 14.446], [0.508, 8.784, 16.436], [5.675, 0.774, 15.524], [8.601, 6.482, 12.107], [1.916, 6.22, 15.65], [0.286, 5.439, 12.851], [5.03, 2.804, 17.555], [8.873, 9.049, 15.705], [6.174, 6.376, 13.477], [5.334, 7.518, 15.855], [3.307, 2.86, 19.315], [1.888, 5.461, 17.881], [4.662, 4.606, 13.832]]}, "structure_after_r2SCAN": {"cell_angstrom": [10.5, 10.5, 29.0], "elements": "O O O O O O O O O Si O O Si Si O Si Si Si O O O O O O O Si O O O O O Si O O O O O O O O O O Si Si Si O Si O O O Si O O O Si Si O O Si Si Si O Si O Si Si O O Si O Si Si O Hf O O Hf Hf Hf O O Hf Hf O O O O Hf O O O O Hf Hf Hf Hf Hf O O O O Hf Hf O O O Hf O Hf O O O Hf Hf O O Hf O O Hf O Hf O O O Hf Hf O O O O O O Hf O O O O O O O O O O O O Pb Pb O Pb O Ca Ca O Ca O Pb O O Ca", "tags": "0110111011010100010100100010011100100001110011011111110100010000010011112111221212211112112211111122211222221222112122222212122111112212221211111111111111111111", "positions_angstrom": [[2.528, 2.356, 7.859], [3.39, 9.081, 10.163], [9.839, 1.527, 11.227], [9.384, 2.866, 5.586], [3.895, 7.925, 12.469], [1.581, 7.662, 13.774], [8.394, 6.958, 14.472], [5.701, 1.542, 8.244], [4.565, 1.908, 10.577], [2.02, 8.278, 9.902], [9.777, 0.232, 5.856], [9.801, 7.604, 9.919], [1.121, 2.605, 8.633], [7.471, 7.113, 13.148], [4.651, 5.591, 5.316], [5.046, 5.304, 8.471], [5.757, 1.38, 6.632], [9.844, 9.217, 9.797], [10.267, 6.33, 7.672], [8.528, 3.336, 12.585], [6.161, 8.542, 7.974], [0.676, 4.146, 8.476], [7.39, 8.748, 12.952], [8.3, 8.687, 6.304], [2.06, 7.514, 8.457], [2.782, 2.344, 6.24], [4.556, -0.092, 12.239], [6.246, 7.569, 5.531], [6.214, 5.723, 7.439], [9.589, 10.053, 13.601], [0.922, 9.49, 9.993], [8.666, 6.595, 10.402], [2.756, 3.814, 5.553], [6.211, 10.37, 6.157], [7.265, 2.318, 10.331], [10.495, 1.789, 7.792], [9.468, 9.701, 8.31], [2.093, 6.323, 6.147], [4.251, 1.66, 6.018], [8.821, 9.662, 10.94], [1.383, 2.488, 10.178], [7.329, 6.887, 9.627], [6.706, 8.83, 6.477], [8.045, 3.649, 6.173], [4.424, 9.04, 11.414], [4.328, 2.382, 13.179], [3.29, 5.213, 6.135], [1.793, 7.191, 11.103], [2.276, 1.029, 11.93], [4.803, 6.64, 9.36], [3.907, 1.408, 12.004], [5.529, 4.016, 9.327], [7.623, 0.859, 12.468], [0.778, 2.936, 12.842], [1.117, 7.121, 7.186], [8.294, 2.086, 11.59], [1.428, 1.684, 5.592], [7.371, 4.934, 5.344], [9.78, 4.975, 8.438], [0.928, 1.929, 11.615], [6.162, 5.963, 5.834], [6.855, 2.518, 6.196], [9.676, 9.382, 6.74], [8.59, 4.231, 7.613], [10.389, 1.69, 6.16], [5.997, 7.754, 9.369], [3.717, 4.89, 7.665], [0.492, 8.458, 6.494], [8.432, 9.935, 12.505], [9.291, 5.151, 9.981], [5.769, 2.423, 9.629], [2.506, 7.056, 12.588], [3.498, 9.1, 23.385], [3.648, 4.344, 17.657], [10.38, 7.738, 19.267], [6.626, 9.136, 16.042], [1.749, 2.699, 22.955], [1.749, 7.948, 22.953], [6.866, 9.468, 18.13], [7.001, 6.659, 23.322], [7.026, 2.654, 18.974], [3.498, 5.284, 21.854], [5.249, 7.947, 22.954], [1.79, 0.336, 17.64], [2.652, 5.517, 13.005], [8.777, 6.98, 17.148], [7.194, 5.322, 19.782], [0.002, 0.034, 21.854], [5.448, 5.265, 17.763], [3.589, 4.626, 15.722], [-0.003, 3.85, 23.378], [5.248, 9.414, 21.565], [1.66, 1.537, 19.28], [5.17, 1.587, 19.174], [5.477, 6.554, 19.267], [0.215, 9.386, 18.122], [6.761, 3.396, 16.994], [7.157, 7.837, 19.297], [-0.0, 6.66, 23.321], [3.5, 1.41, 23.327], [1.75, 4.163, 21.563], [8.692, 5.506, 15.826], [3.467, 9.585, 17.809], [8.751, 9.418, 21.561], [1.751, 1.437, 21.373], [8.752, 6.689, 21.367], [8.749, 2.697, 22.948], [-0.0, 9.102, 23.379], [8.859, 3.424, 19.448], [6.996, 3.848, 23.374], [5.246, 1.435, 21.367], [7.0, 1.408, 23.318], [8.744, 6.612, 19.103], [1.578, 6.486, 19.208], [5.249, 6.686, 21.37], [8.603, 4.33, 17.639], [5.247, 2.698, 22.948], [8.748, 4.167, 21.56], [8.754, 1.438, 21.365], [-0.002, 5.283, 21.853], [1.752, 6.685, 21.37], [6.999, 0.032, 21.852], [0.287, 0.062, 19.777], [3.499, 3.851, 23.381], [8.785, 9.791, 17.721], [6.998, 5.284, 21.853], [3.499, 0.033, 21.859], [2.168, 8.219, 18.48], [5.213, 0.244, 17.632], [6.991, 4.649, 15.435], [3.541, 5.716, 19.619], [3.537, 0.244, 19.684], [1.752, 9.412, 21.561], [8.75, 7.95, 22.95], [6.653, 0.154, 19.72], [3.499, 6.658, 23.325], [-0.001, 1.409, 23.325], [5.246, 4.165, 21.559], [4.946, 8.134, 18.156], [7.0, 9.1, 23.378], [0.012, 2.596, 18.974], [7.349, 1.87, 15.931], [10.252, 5.221, 19.735], [3.561, 9.19, 15.86], [5.818, 8.708, 10.651], [10.22, 4.742, 14.819], [1.634, 9.764, 14.578], [9.566, 2.367, 14.446], [0.455, 8.86, 16.199], [5.568, 0.693, 15.194], [8.531, 6.516, 11.999], [1.747, 5.783, 15.289], [-0.076, 4.93, 12.512], [4.922, 2.703, 17.293], [8.836, 8.943, 15.5], [6.081, 6.39, 13.233], [5.144, 7.535, 15.577], [3.252, 2.826, 19.1], [1.816, 5.391, 17.599], [4.691, 4.52, 13.724]]}, "run_times": ["melt and quench of 2 cells with the learned potential PET-MAD, 64 runs (160 atoms): 2,418 to 5,605 s each on 4 vCPUs (AMD EPYC, Intel Xeon).", "r²SCAN relaxation, 128 runs (160 atoms): 101 to 1,026 s each on 16 vCPUs (AMD EPYC, Intel Xeon).", "HSE06 single point, 4 runs (160 atoms): 413 to 654 s each on 16 vCPUs (AMD EPYC)."]}